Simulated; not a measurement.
{"formula": "Y3MoC3", "space_group": "Cmcm", "property": "Bader charges", "method": {"name": "r²SCAN, with Bader's analysis of the density", "program": "our DFT code", "known_error": "In our tests on over 100 crystals, our DFT code's and VASP's mean charges of an element differed by 0.01 e in the median, and by about 0.3 e at most, in perchlorates, where our DFT code's match a calculation with all the electrons."}, "notes": ["A Bader charge is not an oxidation state: in a salt it's usually smaller, and in an alloy it also counts how the atoms share the space.", "Our own script averages the atoms' charges, and gives any maximum of the density on a bond between two like atoms of a non-metal or metalloid to those atoms.", "Electrons between the atoms, as in an electride, count as an atom's unless the density has a maximum there."], "caution": "The crystal's structure or ground state is in some doubt; see the notes after the results.", "structure": {"cell": {"a": 8.82, "b": 10.583, "c": 5.161}, "sites": [["Y", "4c", 0, 0.1105, 0.25], ["Y", "8g", 0.2157, 0.3838, 0.25], ["Mo", "4c", 0, 0.6917, 0.25], ["C", "4c", 0, 0.8757, 0.25], ["C", "8g", 0.2056, 0.6198, 0.25]], "relaxed_in": "r²SCAN", "starting_structure": "a calculated one from the Alexandria database"}, "values": {"mean_charges_e": {"Y": 1.77, "Mo": 0.55, "C": -1.95}, "mean_basin_volumes_Å3": {"Y": 15.1, "Mo": 21.0, "C": 18.1}}, "ground_state": {"method": "r²SCAN", "program": "our DFT code", "energy_above_hull_meV_per_atom": 0, "magnetic_order": "ferromagnetic", "kind_of_order_is_decided_in_this_method": false}, "notes_on_the_results": {"notes": ["The remaining notes are on the crystal's structure and ground state.", "The magnetic order is undecided, since a rougher run with opposed spins, which are slight within the atomic spheres, ended near or below parallel spins and wasn't followed up. DFT often gives a metal weak moments that the real one lacks, so this one's may not be real."]}, "run_times": {"this_property": ["Our DFT code, r²SCAN single point with Bader charges (14 atoms, 360 k-points, spin-polarised): 40 s on 16 vCPUs (AMD EPYC)."]}}